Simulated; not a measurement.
{"title": "GeH₄(g) → GeH₃* + H*, at the two atoms of one dimer (bare Si and bare Si) on Si(001)-2×1, with one Ge atom in the nearest like top site that isn't bonded to the site", "sort": "dissociative adsorption", "process": "epitaxy on Si from the vapour, or its doping, pretreatment or contamination", "equation": "GeH₄(g) → GeH₃* + H*", "surface": "Si(001)-2×1, with one Ge atom in the nearest like top site that isn't bonded to the site: rows of dimers, eight to a cell. It is clean. The site is the two atoms of one dimer (Si and Si), which are bare. In the equation, * marks a group on the surface.", "molecules": ["germane"], "series": [{"series": "dissociative adsorption, as a guest atom changes (reaction: GeH₄(g) → GeH₃* + H*; crystal: Si; face: (001)-2×1; cover of the other sites: none; at the two atoms of one dimer (bare Si and bare Si))", "what_changes": "a guest atom", "here": "with one Ge atom in the nearest like top site that isn't bonded to the site"}, {"series": "dissociative adsorption, as the reaction changes (crystal: Si; face: (001)-2×1; cover of the other sites: none; a guest atom: with one Ge atom in the nearest like top site that isn't bonded to the site; at the two atoms of one dimer (bare Si and bare Si))", "what_changes": "the reaction", "here": "GeH₄(g) → GeH₃* + H*"}], "method": {"slab": "The slab has 7 atomic layers, and was built at the bulk's r²SCAN+rVV10 lattice constants. Its lowest two layers are held, as is the underside's ending of H. The top's reconstruction and cover were chosen, and weren't tested against others. For this record DFT relaxed all but the 64 held atoms of the slab's 144 (GeSi₁₁₁H₃₂), in a periodic cell of 15.37 by 15.37 Å at 90° (2.36 nm²) that is 25 Å high.", "dft": "Plane-wave PAW DFT in our DFT code, with a cutoff of 510 eV (around which the plane waves fade out), the single k-point (0.25, 0.25), Gaussian smearing of 0.02 eV and a dipole correction. Each gas is one molecule in a box, at the same cutoff. Structures were converged on r²SCAN+rVV10's own forces, to 0.03 eV/Å unless a doubt says otherwise, by our optimiser, in which a learned potential only chooses the next point. Each energy is then a single point with a search for lower electronic states, magnetic ones included. The values in HSE06-D3(BJ), rev-vdW-DF2 and RPBE are such single points on r²SCAN+rVV10's structures, and not those methods' own minima or saddles. RPBE has no dispersion term, so can put a state that dispersion binds, as it does a large adsorbed molecule, far too high.", "search": "Paths were searched with the potential PET-MAD (PET-MAD-S 1.6, learned from r²SCAN without spin), with D3(BJ) added. From 2 choices of reacting atoms it relaxed 199 poses with the bonds half made, tried to climb from 11 of them to saddles, and drove the bonds from 20 other starts, and found 16 paths, repeats included. Some of those tries were on this slab with its other bare atoms of group IV capped by H, since the potential can let them catch the fragments. A saddle from there was only a first guess on the bare slab. 3 of the lowest paths were then tried in DFT. The record gives one that runs downhill from the gas if there is one, and otherwise the lowest, preferring those without side reactions. Each saddle has a negative curvature in DFT, and was followed down on both sides. A lower path, or another reaction altogether, may exist. Any barrier between the gas and the path's start wasn't searched for in DFT.", "zero_point_terms": "They are harmonic, from the vibrations of 11 atoms at and around the reacting bonds, with all the others held. Each is for r²SCAN+rVV10's own states, and needn't suit a method whose value is between others. ", "warnings": "The optimiser's points go through the program's interface for dynamics, which can warn of a trajectory's energy whenever the search jumps to an unrelated structure. A real change of electronic state at a given structure shows against its single point, and is then listed as a doubt."}, "known_errors": ["This sort of step missed our check against measurements. Against 3 measured activation energies of hydrides' and HCl's sticking on Si(001) and Ge(001), with zero-point terms added and the lowest of our mechanisms for each, r²SCAN+rVV10 was off by 0.33 eV on average (98% of their mean size), and too low in each. On the same structures the error was 0.26 eV (77%) in HSE06-D3(BJ), 0.21 eV (62%) in rev-vdW-DF2, 0.19 eV (57%) in RPBE. An apparent activation energy of sticking is only a rough measure of the saddle's energy from the gas.", "In 94 random steps of this kind, a second search with two to four times the tries found a path more than 0.1 eV lower, or one with no barrier, in 6, where barriers averaged 1.0 eV. Six slower ones hadn't ended, and neither search can find a mechanism that wasn't among its routes.", "On our structures, mostly of non-metals, VASP's single points repeated 133 of r²SCAN+rVV10's barriers to 0.008 eV on average (1% of their mean size), and 159 reaction energies to 0.012 eV (1%). A finer k-mesh moved such values by under 0.01 eV on average (under 1%), and by 0.17 eV at most.", "Energies are electronic ones, extrapolated to no smearing, with no zero-point, thermal or entropy terms and no spin–orbit coupling. They hold for this slab and coverage, and the slab's size wasn't varied for this case."], "reacting_bonds": {"site_and_mechanism": "GeH₃ goes to a surface Si atom and H to the other", "bonds_to_form": ["Ge145–Si12", "H146–Si11"], "bonds_to_break": ["Ge145–H146"]}, "outcome": "One saddle was found on the path.", "values": [{"quantity": "barrier", "definition": "The energy of the saddle less that of the adsorbed complex. The path itself starts 0.10 eV above the latter, and no barrier between those two was calculated.", "eV": {"r²SCAN+rVV10": 0.42, "HSE06-D3(BJ)": 0.47, "rev-vdW-DF2": 0.44, "RPBE": 0.27}, "agreement": "The slab's 3 methods with dispersion span 0.05 eV, or 12% of r²SCAN+rVV10's value.", "zero_point_term_to_add_eV": {"r²SCAN+rVV10": -0.03}}, {"quantity": "saddle's energy from the gas", "definition": "The energy of the saddle less that of the reactants apart. It's negative where the saddle lies below the gas's level.", "eV": {"r²SCAN+rVV10": -0.11, "HSE06-D3(BJ)": -0.18, "rev-vdW-DF2": -0.03, "RPBE": 0.34}, "agreement": "The slab's 3 methods with dispersion agree on the sign, and span 0.15 eV, or 136% of r²SCAN+rVV10's value. RPBE, without dispersion, has the opposite sign to r²SCAN+rVV10.", "zero_point_term_to_add_eV": {"r²SCAN+rVV10": 0.0}}, {"quantity": "reverse barrier", "definition": "The energy of the saddle less that of the path's end.", "eV": {"r²SCAN+rVV10": 2.27, "HSE06-D3(BJ)": 2.25, "rev-vdW-DF2": 2.12, "RPBE": 2.11}, "agreement": "The slab's 3 methods with dispersion span 0.15 eV, or 7% of r²SCAN+rVV10's value.", "zero_point_term_to_add_eV": {"r²SCAN+rVV10": -0.05}}, {"quantity": "largest rise", "definition": "Each method's own largest rise from one state to a later one, between the reactants and the products, among the states that it calculated. In r²SCAN+rVV10 it's from the adsorbed complex to the saddle.", "eV": {"r²SCAN+rVV10": 0.42, "HSE06-D3(BJ)": 0.47, "rev-vdW-DF2": 0.44, "RPBE": 0.34}, "agreement": "The slab's 3 methods with dispersion span 0.05 eV, or 12% of r²SCAN+rVV10's value.", "zero_point_term_to_add_eV": {"r²SCAN+rVV10": -0.03}}, {"quantity": "adsorption energy", "definition": "The energy of the adsorbed complex less that of the reactants apart. It's negative where the gas binds, before it reacts. Only places near the reacting sites were searched.", "eV": {"r²SCAN+rVV10": -0.53, "HSE06-D3(BJ)": -0.65, "rev-vdW-DF2": -0.47, "RPBE": 0.07}, "agreement": "The slab's 3 methods with dispersion agree on the sign, and span 0.18 eV, or 34% of r²SCAN+rVV10's value. RPBE, without dispersion, has the opposite sign to r²SCAN+rVV10.", "zero_point_term_to_add_eV": {"r²SCAN+rVV10": 0.03}}, {"quantity": "reaction energy", "definition": "The energy of the path's end less that of the reactants apart. It's negative where the step releases energy. The product is the minimum in which this path ends, and may not be the lowest.", "eV": {"r²SCAN+rVV10": -2.38, "HSE06-D3(BJ)": -2.44, "rev-vdW-DF2": -2.15, "RPBE": -1.77}, "agreement": "The slab's 3 methods with dispersion agree on the sign, and span 0.29 eV, or 12% of r²SCAN+rVV10's value. RPBE, without dispersion, has the same sign as r²SCAN+rVV10.", "zero_point_term_to_add_eV": {"r²SCAN+rVV10": 0.06}}], "rate_constants": {"about": "log₁₀ of rates in s⁻¹ over one saddle at one site, by harmonic transition-state theory. Each takes its method's energies, and r²SCAN+rVV10's quantum vibrations of the atoms that the zero-point terms cover, with those under 50 cm⁻¹ raised to that. The spread is that of the methods with dispersion. It isn't the whole error, since tunnelling, other paths, anharmonic motion and the other atoms' entropy are left out. None is given where a barrier is too low for the theory, or from a molecule that the method binds by under 3kT. They haven't been checked against measurements, and aren't rates of growth or etching.", "tables": [{"of": "From the gas over the saddle. It's for a free site and an ideal gas at 1 Torr, and holds while adsorbed molecules mostly desorb again. None is given where they would mostly fill the site.", "rates": [{"celsius": 400, "log10_per_second": {"r²SCAN+rVV10": 3.2, "HSE06-D3(BJ)": 3.8, "rev-vdW-DF2": 2.6, "RPBE": -0.1}, "spread_in_decades": 1.2}, {"celsius": 600, "log10_per_second": {"r²SCAN+rVV10": 3.2, "HSE06-D3(BJ)": 3.6, "rev-vdW-DF2": 2.7, "RPBE": 0.6}, "spread_in_decades": 0.9}, {"celsius": 800, "log10_per_second": {"r²SCAN+rVV10": 3.2, "HSE06-D3(BJ)": 3.6, "rev-vdW-DF2": 2.8, "RPBE": 1.1}, "spread_in_decades": 0.8}, {"celsius": 1000, "log10_per_second": {"r²SCAN+rVV10": 3.3, "HSE06-D3(BJ)": 3.6, "rev-vdW-DF2": 2.9, "RPBE": 1.5}, "spread_in_decades": 0.7}]}, {"of": "From the adsorbed complex over the saddle. The molecule can desorb instead, so this doesn't rank gases by how readily they react. ", "rates": [{"celsius": 400, "log10_per_second": {"r²SCAN+rVV10": 9.3, "HSE06-D3(BJ)": 9.0, "rev-vdW-DF2": 9.2, "RPBE": null}, "spread_in_decades": 0.3}, {"celsius": 600, "log10_per_second": {"r²SCAN+rVV10": 10.0, "HSE06-D3(BJ)": 9.8, "rev-vdW-DF2": 9.9, "RPBE": null}, "spread_in_decades": 0.2}, {"celsius": 800, "log10_per_second": {"r²SCAN+rVV10": 10.5, "HSE06-D3(BJ)": 10.3, "rev-vdW-DF2": 10.4, "RPBE": null}, "spread_in_decades": 0.2}, {"celsius": 1000, "log10_per_second": {"r²SCAN+rVV10": 10.8, "HSE06-D3(BJ)": 10.6, "rev-vdW-DF2": 10.7, "RPBE": null}, "spread_in_decades": 0.2}]}, {"of": "Backwards from the path's end over the saddle.", "rates": [{"celsius": 400, "log10_per_second": {"r²SCAN+rVV10": -3.9, "HSE06-D3(BJ)": -3.7, "rev-vdW-DF2": -2.8, "RPBE": -2.7}, "spread_in_decades": 1.1}, {"celsius": 600, "log10_per_second": {"r²SCAN+rVV10": 0.0, "HSE06-D3(BJ)": 0.1, "rev-vdW-DF2": 0.8, "RPBE": 0.9}, "spread_in_decades": 0.8}, {"celsius": 800, "log10_per_second": {"r²SCAN+rVV10": 2.4, "HSE06-D3(BJ)": 2.5, "rev-vdW-DF2": 3.1, "RPBE": 3.1}, "spread_in_decades": 0.7}, {"celsius": 1000, "log10_per_second": {"r²SCAN+rVV10": 4.0, "HSE06-D3(BJ)": 4.1, "rev-vdW-DF2": 4.6, "RPBE": 4.7}, "spread_in_decades": 0.6}]}]}, "notes": ["HSE06-D3(BJ)'s values are less sure, since the program warned of the surface before the step, the saddle, the path's end and the adsorbed complex (dispersion reference change)."], "states": {"about": "All of these are r²SCAN+rVV10's, unless a key names another method. An atom's number is its place in the cell, and a bonded neighbour is any atom within about 1.3 times the sum of the covalent radii, which at a saddle can be a mere contact. Energies count from the surface before the step, with any arriving gas far away. An imaginary wavenumber is from DFT's curvature along a direction that the optimiser's model gave, so its size is a lower limit. Stiff vibrations are the harmonic ones above 1300 cm⁻¹, of the atoms around the reacting bonds alone. Bader's charges are left out where their basins were doubtful, and on a slab with covalent bonds between like atoms, where their signs can mislead. Löwdin's are on another scale, and are too positive by the electrons that their orbitals miss, as their mean shows. A slab's gap and edges are those of the whole thin slab at its k-points, surface states and underside included, so they aren't the material's own. Those points omit Γ, so they can overstate even the slab's gap, and serve only to compare states. Where a molecule has no bound empty level, its LUMO is a state of its box. The dipole is the whole cell's, and is positive where its positive end is on top.", "in_order": [{"state": "the surface before the step", "is": "a minimum", "bonded_neighbours_Å": {"Si11": "Si23 2.32, Si27 2.33, Si12 2.34", "Si12": "Si11 2.34, Si28 2.39, Si24 2.39"}, "loewdin_charges_e": {"Si11": 0.24, "Si12": -0.13, "mean of all atoms": 0.04}, "gap_eV": {"r²SCAN+rVV10": 0.59, "HSE06-D3(BJ)": 0.97}, "band_edges_from_the_vacuum_eV": {"r²SCAN+rVV10": {"highest_filled": -5.33, "lowest_empty": -4.74}, "HSE06-D3(BJ)": {"highest_filled": -5.49, "lowest_empty": -4.53}}, "dipole_e_Å": -0.3}, {"state": "the arriving gas", "is": "a molecule of GeH₄", "lengths_Å": {"Ge145–H146": 1.52}, "stiff_vibrations_per_cm": [2165, 2175, 2176, 2176], "bonded_neighbours_Å": {"Ge145": "H146 1.52, H149 1.52, H148 1.52, H147 1.52", "H146": "Ge145 1.52"}, "loewdin_charges_e": {"Ge145": 0.39, "H146": -0.04, "mean of all atoms": 0.04}, "homo_lumo_gap_eV": {"r²SCAN+rVV10": 8.5, "HSE06-D3(BJ)": 8.66}}, {"state": "the adsorbed complex", "is": "a minimum off the path, the lowest that was found with the gas whole, which may lie at another site", "energy_eV": -0.53, "lengths_Å": {"Ge145–H146": 1.51, "H147–Si8": 1.75, "Ge145–Si8": 3.04}, "stiff_vibrations_per_cm": [1631, 2162, 2200, 2219], "bonded_neighbours_Å": {"Si8": "H147 1.75, Si20 2.35, Si24 2.35, Ge7 2.49", "Ge145": "H146 1.51, H148 1.51, H149 1.52, H147 1.63", "H146": "Ge145 1.51", "H147": "Ge145 1.63, Si8 1.75"}, "loewdin_charges_e": {"Si8": 0.23, "Ge145": 0.52, "H146": -0.02, "H147": -0.05, "mean of all atoms": 0.04}, "gap_eV": {"r²SCAN+rVV10": 0.62, "HSE06-D3(BJ)": 1.0}, "dipole_e_Å": 0.04, "other_bonds_since_the_reactants": "Si8–H147 formed"}, {"state": "the path's start", "is": "a minimum", "energy_eV": -0.44, "lengths_Å": {"Ge145–Si12": 3.79, "H146–Si11": 1.79, "Ge145–H146": 1.6}}, {"state": "the saddle", "is": "a saddle", "energy_eV": -0.11, "lengths_Å": {"Ge145–Si12": 2.95, "H146–Si11": 1.6, "Ge145–H146": 1.82}, "angles_deg": {"H146–Ge145–Si12": 75, "Ge145–H146–Si11": 121}, "imaginary_wavenumber_per_cm": 199, "stiff_vibrations_per_cm": [1690, 2076, 2146, 2190], "bonded_neighbours_Å": {"Si11": "H146 1.60, Si23 2.35, Si27 2.35, Si12 2.40, Ge145 2.97", "Si12": "Si28 2.37, Si24 2.37, Si11 2.40, Ge145 2.95", "Ge145": "H149 1.52, H148 1.52, H147 1.54, H146 1.82, Si12 2.95, Si11 2.97", "H146": "Si11 1.60, Ge145 1.82"}, "loewdin_charges_e": {"Si11": 0.21, "Si12": -0.17, "Ge145": 0.5, "H146": -0.05, "mean of all atoms": 0.04}, "gap_eV": {"r²SCAN+rVV10": 0.62, "HSE06-D3(BJ)": 0.99}, "dipole_e_Å": 0.06}, {"state": "the path's end", "is": "a minimum", "energy_eV": -2.38, "lengths_Å": {"Ge145–Si12": 2.37, "H146–Si11": 1.49, "Ge145–H146": 4.04}, "stiff_vibrations_per_cm": [2104, 2130, 2140, 2156], "bonded_neighbours_Å": {"Si11": "H146 1.49, Si23 2.36, Si27 2.36, Si12 2.40", "Si12": "Si28 2.36, Si24 2.36, Si11 2.40, Ge145 2.37", "Ge145": "H147 1.53, H148 1.53, H149 1.53, Si12 2.37", "H146": "Si11 1.49"}, "loewdin_charges_e": {"Si11": 0.16, "Si12": 0.06, "Ge145": 0.27, "H146": -0.04, "mean of all atoms": 0.04}, "gap_eV": {"r²SCAN+rVV10": 0.65, "HSE06-D3(BJ)": 1.03}, "dipole_e_Å": -0.22}]}, "structures": {"about": "Positions in Å of the reacting groups and the atoms that hold them, with the vacuum along +z. The slab is periodic in its plane, so two bonded atoms may be printed a cell apart. The minima and saddles are r²SCAN+rVV10's.", "the path's start": "Si11 8.60 7.69 14.66; Si12 10.91 7.68 15.29; Si23 7.80 5.67 13.79; Si24 11.43 5.88 13.81; Si27 7.81 9.71 13.77; Si28 11.42 9.49 13.81; Ge145 8.02 7.71 17.74; H146 7.66 7.70 16.18; H147 6.64 7.71 18.38; H148 8.80 6.44 17.98; H149 8.81 8.98 17.98", "the saddle": "Si11 8.50 7.69 14.73; Si12 10.86 7.68 15.16; Si23 7.79 5.66 13.78; Si24 11.44 5.83 13.79; Si27 7.80 9.72 13.77; Si28 11.43 9.53 13.79; Ge145 9.22 7.64 17.62; H146 8.02 7.70 16.25; H147 7.90 7.63 18.40; H148 9.92 6.32 17.85; H149 9.96 8.93 17.94", "the path's end": "Si11 8.35 7.68 14.98; Si12 10.76 7.68 14.99; Si23 7.80 5.71 13.81; Si24 11.43 5.79 13.74; Si27 7.81 9.66 13.81; Si28 11.42 9.57 13.74; Ge145 11.84 7.66 17.11; H146 7.86 7.69 16.39; H147 11.49 8.90 17.92; H148 11.45 6.41 17.90; H149 13.35 7.64 16.86"}, "run_times": ["relaxations with the learned potential PET-MAD and D3(BJ) (144 atoms): 27 s on 8 vCPUs (Intel Xeon).", "r²SCAN+rVV10 relaxation in our DFT code, with the learned potential PET-MAD choosing the steps, 5 runs (144 to 149 atoms): 50 to 116 s each on 16 vCPUs (AMD EPYC).", "r²SCAN+rVV10 single point in our DFT code, with a search for lower electronic states, 8 runs (144 to 149 atoms): 135 to 248 s each on 16 vCPUs (AMD EPYC).", "search for the step's paths with the learned potential PET-MAD and D3(BJ), 2 runs (149 to 163 atoms): 1,268 to 3,863 s each on 16 vCPUs (AMD EPYC).", "r²SCAN+rVV10 relaxation of a molecule in our DFT code, with the learned potential PET-MAD choosing the steps (5 atoms): 18 s on 8 vCPUs (AMD EPYC).", "r²SCAN+rVV10 single point of a molecule in our DFT code, with a search for lower electronic states (5 atoms): 19 s on 8 vCPUs (AMD EPYC).", "r²SCAN+rVV10 search for saddles and their ends in our DFT code, with the learned potential PET-MAD choosing the steps (149 atoms): 973 s on 16 vCPUs (AMD EPYC).", "rev-vdW-DF2 single point of a molecule in our DFT code, with a search for lower electronic states (5 atoms): 11 s on 8 vCPUs (AMD EPYC).", "RPBE single point of a molecule in our DFT code, with a search for lower electronic states (5 atoms): 6 s on 8 vCPUs (AMD EPYC).", "HSE06-D3(BJ) single point of a molecule in our DFT code, with a search for lower electronic states (5 atoms): 16 s on 8 vCPUs (AMD EPYC).", "rev-vdW-DF2 single point in our DFT code, with a search for lower electronic states (144 atoms): 53 s on 16 vCPUs (AMD EPYC).", "RPBE single point in our DFT code, with a search for lower electronic states (144 atoms): 45 s on 16 vCPUs (AMD EPYC).", "HSE06-D3(BJ) single point in our DFT code, with a search for lower electronic states (144 atoms): 19 s on one H200.", "rev-vdW-DF2 single points on 3 structures in our DFT code, with a search for lower electronic states (149 atoms): 269 s on 16 vCPUs (AMD EPYC).", "RPBE single points on 3 structures in our DFT code, with a search for lower electronic states (149 atoms): 146 s on 16 vCPUs (AMD EPYC).", "HSE06-D3(BJ) single points on 3 structures in our DFT code, with a search for lower electronic states (149 atoms): 62 s on one H100.", "r²SCAN+rVV10 force constants by finite differences in our DFT code, 4 runs (144 to 149 atoms): 432 to 967 s each on 16 vCPUs (AMD EPYC).", "r²SCAN+rVV10 force constants by finite differences in our DFT code (5 atoms): 53 s on 8 vCPUs (AMD EPYC)."]}